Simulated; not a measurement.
{"formula": "C7H5NO3S", "space_group": "P2_1/c", "property": "electric field gradients and quadrupole couplings", "method": {"name": "r²SCAN+rVV10", "program": "dft", "known_error": "In our tests on 74 crystals, 83 quadrupole couplings of various elements lay typically 10% from the measured ones, and within 25% four times in five, though small ones can be far off."}, "notes": ["The gradients are for atoms at rest. Vzz is the tensor's principal value of largest size. A coupling is the size of eQVzz/h, for the isotope's tabulated quadrupole moment Q (Stone, IAEA, INDC(NDS)-0833, 2021). A site's number counts its element's sites in the structure's order.", "Our tests had no ²H, and no ¹⁴N in a molecule. Where water or a CH₃, NH₃ or NH₄ group turns, a measured coupling is an average, and can be far smaller.", "The remaining notes are on the crystal's structure and ground state.", "In a crystal of molecules, the gap in r²SCAN+rVV10 was typically 35 to 45% narrower than by G₀W₀ in our tests."], "structure": {"cell": {"a": 9.297, "b": 6.865, "c": 11.539, "beta": 102.57}, "sites": [["C", "4e", 0.0839, 0.2477, 0.4673], ["C", "4e", 0.1282, 0.5724, 0.8685], ["C", "4e", 0.1615, 0.0632, 0.4592], ["C", "4e", 0.2142, 0.7395, 0.877], ["C", "4e", 0.2781, 0.0321, 0.5554], ["C", "4e", 0.3293, 0.7296, 0.4752], ["C", "4e", 0.364, 0.6342, 0.0668], ["H", "4e", 0.037, 0.5485, 0.7936], ["H", "4e", 0.1098, 0.0213, 0.0903], ["H", "4e", 0.1916, 0.6525, 0.307], ["H", "4e", 0.3935, 0.5972, 0.4803], ["H", "4e", 0.4531, 0.6582, 0.1431], ["O", "4e", 0.0236, 0.6925, 0.6053], ["O", "4e", 0.2566, 0.1717, 0.7655], ["O", "4e", 0.4229, 0.1566, 0.1613], ["N", "4e", 0.1483, 0.1564, 0.0693], ["S", "4e", 0.2919, 0.229, 0.655]], "relaxed_in": "r²SCAN+rVV10", "starting_structure": "a measured one from the Crystallography Open Database"}, "values": {"sites": {"C1": {"Vzz_1e21_V_per_m2": 3.52, "asymmetry": 0.69}, "C2": {"Vzz_1e21_V_per_m2": 3.39, "asymmetry": 0.16}, "C3": {"Vzz_1e21_V_per_m2": 2.06, "asymmetry": 0.57}, "C4": {"Vzz_1e21_V_per_m2": 3.54, "asymmetry": 0.11}, "C5": {"Vzz_1e21_V_per_m2": -2.36, "asymmetry": 0.02}, "C6": {"Vzz_1e21_V_per_m2": 3.62, "asymmetry": 0.12}, "C7": {"Vzz_1e21_V_per_m2": 3.15, "asymmetry": 0.35}, "H1": {"Vzz_1e21_V_per_m2": 2.84, "asymmetry": 0.03, "isotope": "2H", "quadrupole_coupling_size_MHz": 0.196, "highest_NQR_line_MHz": 0.148}, "H2": {"Vzz_1e21_V_per_m2": 2.45, "asymmetry": 0.22, "isotope": "2H", "quadrupole_coupling_size_MHz": 0.17, "highest_NQR_line_MHz": 0.136}, "H3": {"Vzz_1e21_V_per_m2": 2.83, "asymmetry": 0.04, "isotope": "2H", "quadrupole_coupling_size_MHz": 0.196, "highest_NQR_line_MHz": 0.149}, "H4": {"Vzz_1e21_V_per_m2": 2.89, "asymmetry": 0.05, "isotope": "2H", "quadrupole_coupling_size_MHz": 0.2, "highest_NQR_line_MHz": 0.153}, "H5": {"Vzz_1e21_V_per_m2": 2.78, "asymmetry": 0.06, "isotope": "2H", "quadrupole_coupling_size_MHz": 0.192, "highest_NQR_line_MHz": 0.147}, "O1": {"Vzz_1e21_V_per_m2": -13.7, "asymmetry": 0.35, "isotope": "17O", "quadrupole_coupling_size_MHz": 8.46, "highest_NQR_line_MHz": 2.48}, "O2": {"Vzz_1e21_V_per_m2": 11.9, "asymmetry": 0.1, "isotope": "17O", "quadrupole_coupling_size_MHz": 7.39, "highest_NQR_line_MHz": 2.21}, "O3": {"Vzz_1e21_V_per_m2": 11.9, "asymmetry": 0.12, "isotope": "17O", "quadrupole_coupling_size_MHz": 7.35, "highest_NQR_line_MHz": 2.2}, "N": {"Vzz_1e21_V_per_m2": -7.93, "asymmetry": 0.44, "Vzz_axis": "at 90° to the line to its nearest atom, an H", "isotope": "14N", "quadrupole_coupling_size_MHz": 3.92, "highest_NQR_line_MHz": 3.37}, "S": {"Vzz_1e21_V_per_m2": 6.05, "asymmetry": 0.14, "isotope": "33S", "quadrupole_coupling_size_MHz": 10.2, "highest_NQR_line_MHz": 5.09}}}, "ground_state": {"method": "r²SCAN+rVV10", "program": "dft", "energy_above_hull_meV_per_atom": 269, "magnetic_order": "none"}, "notes_on_the_results": {"notes": ["By Löwdin's projections, N's p orbital along the axis of Vzz holds 1.65 electrons, and the two across it 1.28 each on average. These counts move charge from anions to cations, so they compare only between sites with like neighbours, and to about 0.03 electron. In our tests such counts followed large changes of a gradient, but not always those of about 10%."]}, "run_times": {"this_property": ["r²SCAN+rVV10 single point with electric field gradients (68 atoms, 60 k-points): 24 s on 16 vCPUs (AMD EPYC).", "r²SCAN+rVV10 single point (68 atoms, 60 k-points): 50 s on 16 vCPUs (Intel Xeon).", "Together these used 20 vCPU-minutes."]}}